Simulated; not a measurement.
{"series": "Core levels after adsorption of NH3 on monoclinic HfO₂(-111)", "what_changes": "how the surface is ended", "about": "These values are gathered from the members' own records, and the series may have further members that aren't given here. A pair of members is compared in the methods that have both. The methods disagree on it if two put it in opposite orders, each by more than any stated margin, and it's otherwise too close to tell if one is within that margin. Signs are counted likewise. A percentage is null where the mean size is within the margin. Agreement between methods doesn't show that they're right.", "quantities": [{"quantity": "N 1s binding energy from the clean face's vacuum level, in eV", "methods_and_checks": ["Plane-wave PAW DFT in VASP 6.6.1, as the difference of total energies with and without a core hole, corrected on a surface for the hole's periodic images. Each functional takes the same structure, which r²SCAN+rVV10 in our DFT code relaxed, mostly from a learned potential's proposal. Each element's binding energies are tied to one measured line, so the functionals' agreement on their size shows little, and it's their changes between members that test them. The runs have a frozen core, and on our test molecules r²SCAN's 2p shifts of Al, Si, P and S were on average 6 to 7% larger than all-electron PySCF's, by up to 0.6 eV, and some metals' were off by as large a share or more. A small shift whose initial- and final-state parts nearly cancel can be off by a larger one. A member with unlike atoms of an element gives the sort that its note names. Unless the quantity names an element, that atom can be of another element from one member to the next, as the one that binds comes first. Outside metals each face has its own zero, its vacuum level, so a change of binding energy between faces includes that of their potentials, and spectra wouldn't show it as it stands. Members can differ in their site and coverage, and their own records have the known errors."], "members": [{"member": "bare monoclinic HfO₂(-111)", "note": "1s of N in NH3, bonded to 3 H, and to Hf of the surface; its sort is unchecked against measurements", "r²SCAN": 405.69, "HSE06": 405.74, "PBEsol": 405.62}, {"member": "fluorinated monoclinic HfO₂(-111), with 18.3 F per nm²", "note": "1s of N in NH3, bonded to 3 H, and to Hf of the surface; its sort is unchecked against measurements", "r²SCAN": 406.88, "HSE06": 406.96, "PBEsol": 406.75}, {"member": "hydroxylated monoclinic HfO₂(-111), with 2.3 terminal OH and 2.3 bridging OH per nm²", "note": "1s of N in NH3, bonded to 3 H, and to Hf of the surface; its sort is unchecked against measurements", "r²SCAN": 405.07, "HSE06": 405.12, "PBEsol": 404.99}], "agreement": {"margin": 0.1, "all methods": {"on_each_member's_sign": {"agree": 3, "disagree": 0}, "on_each_pair's_order": {"agree": 3, "disagree": 0}}, "HSE06 against r²SCAN": {"on_each_member's_sign": {"agree": 3, "disagree": 0}, "on_each_pair's_order": {"agree": 3, "disagree": 0}, "mean_difference": 0.06, "mean_absolute_difference_as_percent_of_the_mean_size": 0.0, "mean_absolute_difference_in_changes_between_members_as_percent_of_their_mean_size": 1.7}, "PBEsol against r²SCAN": {"on_each_member's_sign": {"agree": 3, "disagree": 0}, "on_each_pair's_order": {"agree": 3, "disagree": 0}, "mean_difference": -0.0933, "mean_absolute_difference_as_percent_of_the_mean_size": 0.0, "mean_absolute_difference_in_changes_between_members_as_percent_of_their_mean_size": 3.3}}}, {"quantity": "shift from free NH3's N bonded to 3 H, in eV", "methods_and_checks": ["Plane-wave PAW DFT in VASP 6.6.1, as the difference of total energies with and without a core hole, corrected on a surface for the hole's periodic images. Each functional takes the same structure, which r²SCAN+rVV10 in our DFT code relaxed, mostly from a learned potential's proposal. Each element's binding energies are tied to one measured line, so the functionals' agreement on their size shows little, and it's their changes between members that test them. The runs have a frozen core, and on our test molecules r²SCAN's 2p shifts of Al, Si, P and S were on average 6 to 7% larger than all-electron PySCF's, by up to 0.6 eV, and some metals' were off by as large a share or more. A small shift whose initial- and final-state parts nearly cancel can be off by a larger one. A member with unlike atoms of an element gives the sort that its note names. Unless the quantity names an element, that atom can be of another element from one member to the next, as the one that binds comes first. Outside metals each face has its own zero, its vacuum level, so a change of binding energy between faces includes that of their potentials, and spectra wouldn't show it as it stands. Members can differ in their site and coverage, and their own records have the known errors."], "members": [{"member": "bare monoclinic HfO₂(-111)", "note": "1s of N in NH3, bonded to 3 H, and to Hf of the surface; counted from free NH3's N bonded to 3 H; its sort is unchecked against measurements", "r²SCAN": 0.17, "HSE06": 0.22, "PBEsol": 0.1}, {"member": "fluorinated monoclinic HfO₂(-111), with 18.3 F per nm²", "note": "1s of N in NH3, bonded to 3 H, and to Hf of the surface; counted from free NH3's N bonded to 3 H; its sort is unchecked against measurements", "r²SCAN": 1.36, "HSE06": 1.44, "PBEsol": 1.23}, {"member": "hydroxylated monoclinic HfO₂(-111), with 2.3 terminal OH and 2.3 bridging OH per nm²", "note": "1s of N in NH3, bonded to 3 H, and to Hf of the surface; counted from free NH3's N bonded to 3 H; its sort is unchecked against measurements", "r²SCAN": -0.45, "HSE06": -0.4, "PBEsol": -0.53}], "agreement": {"margin": 0.1, "all methods": {"on_each_member's_sign": {"agree": 2, "disagree": 0, "too_close_to_tell": 1}, "on_each_pair's_order": {"agree": 3, "disagree": 0}}, "HSE06 against r²SCAN": {"on_each_member's_sign": {"agree": 3, "disagree": 0}, "on_each_pair's_order": {"agree": 3, "disagree": 0}, "mean_difference": 0.06, "mean_absolute_difference_as_percent_of_the_mean_size": 9.1, "mean_absolute_difference_in_changes_between_members_as_percent_of_their_mean_size": 1.7}, "PBEsol against r²SCAN": {"on_each_member's_sign": {"agree": 2, "disagree": 0, "too_close_to_tell": 1}, "on_each_pair's_order": {"agree": 3, "disagree": 0}, "mean_difference": -0.0933, "mean_absolute_difference_as_percent_of_the_mean_size": 14.1, "mean_absolute_difference_in_changes_between_members_as_percent_of_their_mean_size": 3.3}}}, {"quantity": "shift from the substrate's own line, of a surface atom that the species has changed, in eV", "methods_and_checks": ["Plane-wave PAW DFT in VASP 6.6.1, as the difference of total energies with and without a core hole, corrected on a surface for the hole's periodic images. Each functional takes the same structure, which r²SCAN+rVV10 in our DFT code relaxed, mostly from a learned potential's proposal. Each element's binding energies are tied to one measured line, so the functionals' agreement on their size shows little, and it's their changes between members that test them. The runs have a frozen core, and on our test molecules r²SCAN's 2p shifts of Al, Si, P and S were on average 6 to 7% larger than all-electron PySCF's, by up to 0.6 eV, and some metals' were off by as large a share or more. A small shift whose initial- and final-state parts nearly cancel can be off by a larger one. A member with unlike atoms of an element gives the sort that its note names. Unless the quantity names an element, that atom can be of another element from one member to the next, as the one that binds comes first. Outside metals each face has its own zero, its vacuum level, so a change of binding energy between faces includes that of their potentials, and spectra wouldn't show it as it stands. Members can differ in their site and coverage, and their own records have the known errors."], "members": [{"member": "bare monoclinic HfO₂(-111)", "note": "4f7/2 of surface Hf bonded to 6 O, and to N of the species; its sort is unchecked against measurements", "r²SCAN": 0.24, "HSE06": 0.26, "PBEsol": 0.23}, {"member": "fluorinated monoclinic HfO₂(-111), with 18.3 F per nm²", "note": "4f7/2 of surface Hf bonded to 3 O and 4 F, and to N of the species; its sort is unchecked against measurements", "r²SCAN": 1.03, "HSE06": 1.05, "PBEsol": 0.98}, {"member": "hydroxylated monoclinic HfO₂(-111), with 2.3 terminal OH and 2.3 bridging OH per nm²", "note": "4f7/2 of surface Hf bonded to 6 O, and to N of the species; its sort is unchecked against measurements", "r²SCAN": 0.13, "HSE06": 0.13, "PBEsol": 0.12}], "agreement": {"margin": 0.1, "all methods": {"on_each_member's_sign": {"agree": 3, "disagree": 0}, "on_each_pair's_order": {"agree": 3, "disagree": 0}}, "HSE06 against r²SCAN": {"on_each_member's_sign": {"agree": 3, "disagree": 0}, "on_each_pair's_order": {"agree": 3, "disagree": 0}, "mean_difference": 0.0133, "mean_absolute_difference_as_percent_of_the_mean_size": 2.9, "mean_absolute_difference_in_changes_between_members_as_percent_of_their_mean_size": 2.2}, "PBEsol against r²SCAN": {"on_each_member's_sign": {"agree": 3, "disagree": 0}, "on_each_pair's_order": {"agree": 3, "disagree": 0}, "mean_difference": -0.0233, "mean_absolute_difference_as_percent_of_the_mean_size": 5.0, "mean_absolute_difference_in_changes_between_members_as_percent_of_their_mean_size": 4.4}}}]}